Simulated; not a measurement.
{"formula": "NaFeF3", "space_group": "Cmcm", "property": "dielectric response", "method": {"name": "r²SCAN+U (U = 2.5 eV on Fe) finite displacements for the vibrations and the Born charges, by forces and Berry phases, and HSE06 perturbation theory for the electronic permittivity, at 0 K, in its magnetic order", "program": "dft", "known_error": "In our tests of this method on magnetic insulators in which HSE06 gave a value, most of them with a U, the electronic permittivity was typically 5% from the measured one (12 crystals, whose mean errors reached 10%), and the static one typically 7% (15, many measured at room temperature, whose mean errors reached 21%)."}, "notes": ["Perturbation theory here doesn't take r²SCAN with spin, so the electronic permittivity is HSE06's, on the same structure.", "The indices and the reflectance, at normal incidence, hold well below the gap and above the vibrations, and the polarisability is by Clausius and Mossotti's relation. A single permittivity is a mean over directions, and the single index and the reflectance follow from the mean electronic permittivity. The principal indices are listed lowest first, and the birefringence is their spread.", "Tensors have x along a and y in the plane of a and b, and a Born tensor is that of the atom at its site's listed position, with a row for each direction of the field. An element's sites are numbered in the structure's order.", "The listed frequencies are harmonic, at Γ and transverse, with each degenerate set given once. Stability away from Γ wasn't calculated.", "The remaining notes are on the crystal's structure and ground state.", "The measured crystal that matches it was made under high pressure, and may be only metastable at normal pressure.", "In our tests on five chlorides and bromides, the gap in r²SCAN with a U was up to 1.5 eV too narrow. We have tested no fluoride, whose gap may be several eV too narrow.", "r²SCAN+U can choose the wrong magnetic order, or give one to a crystal that really has none."], "values": {"static_permittivity": 7.46, "electronic_permittivity": 2.17, "ionic_permittivity": 5.28, "refractive_index": 1.47, "principal_refractive_indices": [1.45, 1.481, 1.491], "birefringence": 0.041, "reflectance_below_the_gap": 0.037, "electronic_polarisability_Å3_per_formula_unit": 3.93, "static_permittivity_tensor": [[6.06, 0, 0], [0, 5.67, 0], [0, 0, 10.6]], "electronic_permittivity_tensor": [[2.22, 0, 0], [0, 2.1, 0], [0, 0, 2.19]], "born_charges_e": [{"site": "Na", "mean": 1.12, "tensor": [[1.04, 0, 0], [0, 1.22, 0], [0, 0, 1.09]]}, {"site": "Fe", "mean": 2.13, "tensor": [[2.35, 0, 0], [0, 1.79, -0.19], [0, -0.31, 2.26]]}, {"site": "F1", "mean": -1.09, "tensor": [[-0.8, 0, 0], [0, -0.84, 0], [0, 0, -1.63]]}, {"site": "F2", "mean": -1.08, "tensor": [[-1.3, 0, 0], [0, -1.09, 0.07], [0, 0.11, -0.86]]}], "infrared_active_frequencies_cm-1": [96, 141, 143, 190, 198, 211, 221, 261, 321, 330, 354, 379, 427], "permittivity_that_each_adds": [1.3, 0.44, 0.01, 0.11, 0.75, 0.67, 0.64, 0.08, 0.1, 0.63, 0.32, 0.0, 0.22], "other_optical_frequencies_cm-1": [76, 117, 131, 174, 178, 211, 216, 222, 225, 263, 321, 324, 368, 468], "highest_polar_longitudinal_frequency_cm-1": 520}, "structure": {"cell": {"a": 3.123, "b": 10.176, "c": 7.372}, "sites": [["Na", "4c", 0, 0.25, 0.25], ["Fe", "4a", 0, 0, 0], ["F", "4c", 0, 0.9159, 0.25], ["F", "8f", 0, 0.3684, 0.5588]], "relaxed_in": "r²SCAN+U (U = 2.5 eV on Fe)", "starting_structure": "a measured one from the Crystallography Open Database"}, "ground_state": {"method": "r²SCAN+U", "program": "dft", "energy_above_hull_meV_per_atom": 5, "magnetic_order": "antiferromagnetic"}, "notes_on_the_results": {"notes": ["Of the 5.28 that the ions add to the mean permittivity, 1.30 comes from the vibration at 96 cm⁻¹ (kinetic energy 53% F, 30% Fe and 16% Na), 0.75 from that at 198 cm⁻¹ (52% F and 48% Fe) and 0.67 from that at 211 cm⁻¹ (48% F and 47% Na). The polar vibrations' mean frequency, weighted by what each adds and taken over inverse squares, is 153 cm⁻¹.", "The lowest optical vibration's kinetic energy is 67% Fe and 33% F, and the highest one's 97% F.", "The structure's symmetry forbids piezoelectricity.", "For comparison, the crystal was relaxed again and calculated wholly in PBEsol, with a U of 3.5 eV on Fe. Its volume there is 1.0% larger. Its gap on the k-mesh is then 2.85 eV. That gives a mean electronic permittivity of 2.37 and a static one of 8.20, with the lowest vibration at 72 cm⁻¹. That relaxation, and any run in PBEsol with phonons or Berry phases, count in this record's times, but not in its values."]}, "run_times": {"this_property": ["r²SCAN+U finite-difference Γ-point phonons with their ground state (10 atoms, 96 k-points, spin-polarised): 90 s on 16 vCPUs (AMD EPYC).", "r²SCAN+U single point with Berry-phase polarisation, 8 runs (10 atoms, 192 k-points, spin-polarised): 47 s to 1.8 min each on 4 vCPUs (Intel Xeon), summing to 11 min.", "r²SCAN+U single point with Berry-phase polarisation, 5 runs (10 atoms, 192 k-points, spin-polarised): 16 to 45 s each on 16 vCPUs, summing to 2.2 min.", "HSE06 single point (10 atoms, 24 k-points, spin-polarised): 34 s on 16 vCPUs (AMD EPYC).", "HSE06 DFPT permittivity and Born charges with their ground state (10 atoms, 24 k-points, further k-points of its own for the field's response, spin-polarised): 91 s on 16 vCPUs (AMD EPYC).", "PBEsol+U single point, 5 runs (10 atoms, spin-polarised): from 7 s (48 k-points, light settings) to 30 s (400 k-points) on 4 vCPUs (AMD EPYC), summing to 69 s.", "PBEsol+U search for the lowest filling of the orbitals, 2 runs (10 atoms, 24 k-points, spin-polarised, light settings): 7 to 17 s each on 4 vCPUs (AMD EPYC).", "PBEsol+U relaxation (10 atoms, 96 k-points, spin-polarised, 6 steps): 18 s on 4 vCPUs (AMD EPYC).", "PBEsol+U single point with band energies, 2 runs (10 atoms, 400 k-points, spin-polarised): 10 s (bands at 37 k-points) and 12 s (bands at 139 k-points) on 16 vCPUs (AMD EPYC).", "PBEsol+U DFPT Γ-point phonons, permittivity and Born charges with their ground state (10 atoms, 96 k-points, spin-polarised): 4.0 min on 16 vCPUs (Intel Xeon).", "Together these used 3.6 vCPU-hours."]}}